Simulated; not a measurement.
{"formula": "HgZn2S3", "space_group": "Fdd2", "property": "point defect", "of": {"defect": "Zn on Hg's site"}, "method": {"name": "DD-RSH-CAM supercell at one k-point, with the atoms held where r²SCAN left them after a search in PBEsol, and corrected for its size", "program": "VASP 6.6.1, with our DFT code for the band gap and the permittivities, and pydefect 0.10.1 for the correction"}, "notes": ["Charges from +2 to −2 were calculated, in a supercell of 72 atoms whose images lie 11.1 Å apart. There, at one mean-value k-point, away from Γ, VASP relaxed 17 defect structures with PBEsol, and then, with r²SCAN, the best at each charge that the defect held. A relaxation stops, often at its first step in the second functional, once it is predicted to gain under 4 meV more in the first or 8 meV in the second, and that gain is counted. One that runs out of steps may have up to 50 meV left. The size correction (after Kumagai and Oba) uses a static permittivity of 11.5 to 12.2 by axis.", "An electron that might trap itself beside it wasn't sought. Only the nearest neighbours are listed, so longer bonds may be left out.", "The remaining notes are on the crystal's structure and ground state.", "The gap in r²SCAN is typically 20 to 30% too narrow, by our tests."], "values": {"host_band_gap_eV": 2.6, "stable_charges": [0], "transition_levels": []}, "structure": {"cell": {"a": 7.88, "b": 23.652, "c": 11.056}, "sites": [["Hg", "16b", 0.0033, 0.1707, 0], ["Zn", "8a", 0, 0, 0.4993], ["Zn", "8a", 0, 0, 0.9994], ["Zn", "16b", 0.0003, 0.165, 0.4996], ["S", "16b", 0.0012, 0.2584, 0.1338], ["S", "16b", 0.0161, 0.4207, 0.6224], ["S", "16b", 0.0174, 0.0824, 0.617]], "relaxed_in": "r²SCAN", "starting_structure": "a calculated one from the Alexandria database"}, "ground_state": {"method": "r²SCAN", "program": "our DFT code", "energy_above_hull_meV_per_atom": 21, "magnetic_order": "none"}, "notes_on_the_results": {"notes": ["VASP then ran DD-RSH-CAM on two of the defect's structures and on the perfect cell, with the atoms held. Those are the states that were stable in r²SCAN or might become so, and the hybrid hasn't tested any other charge. The valence-band top is the perfect cell's highest level, moved by r²SCAN's step from its k-point to the true top, and the gap of 2.6 eV is DD-RSH-CAM's by our DFT code. These values leave out spin–orbit coupling, which hardly changes the ground state's gap. DD-RSH-CAM's share of exact exchange falls from 100% at short range to 16% at long range, which is the inverse of the crystal's electronic permittivity, and is half way between at 0.4 Å.", "The defect is neutral at every Fermi level, with no level found in the gap. No positive state was found to be stable in the gap (though the crossing (+2/0) lies only 0.03 eV inside the valence band). No negative state was found to be stable in the gap.", "Counting from the valence-band top, the study from r²SCAN's energies, in HSE06's gap of 2.1 eV, has no level in the gap.", "At a charge of 0, it has 4 S at 2.37 Å, where Hg had 4 S at 2.55 Å."], "on_the_method": {"known_error": "This sort of defect wasn't checked systematically, but donors' levels deeper than 0.1 eV were 0.4 eV from measured ones on average, and anion vacancies' 0.2 eV."}}, "run_times": {"this_property": ["Our DFT code, r²SCAN DFPT permittivity and Born charges with their ground state (24 atoms, 48 k-points, further k-points of its own for the field's response): 3.4 min on 16 vCPUs (AMD EPYC).", "Our DFT code, RPA@r²SCAN dielectric matrix at one q-point with its ground state (24 atoms, 2 k-points, 2,149 empty bands, 100 eV screening cutoff): 3.0 min on 16 vCPUs (AMD EPYC).", "Our DFT code, DD-RSH-CAM single point (24 atoms, 32 k-points): 3.4 min on 32 vCPUs (Intel Xeon).", "Our DFT code, r²SCAN single point (24 atoms, 25 k-points): 24 s on 4 vCPUs (AMD EPYC).", "Our DFT code, HSE06 single point (24 atoms, 32 k-points): 2.3 min on 32 vCPUs (AMD EPYC).", "Our DFT code, r²SCAN single point with band energies (24 atoms, 48 k-points, bands at 4 k-points): 37 s on 4 vCPUs (AMD EPYC).", "Our DFT code, r²SCAN DFPT Γ-point phonons, permittivity and Born charges with their ground state (24 atoms, 48 k-points, further k-points of its own for the field's response): 6.1 min on 16 vCPUs (AMD EPYC).", "pydefect, finite-size charge corrections, 16 runs: 2 to 4 s each on 4 vCPUs, summing to 34 s.", "Its runs, timed or not, include those on the perfect crystal, and the semilocal search for the defect's structures."]}}